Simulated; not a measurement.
{"molecule": "ZrMe4", "what": "The cross section and rate for the ionisation of tetramethylzirconium by electrons, with its polarisability, in the gas", "formula": "C4H12Zr", "ligands": {"Me": "methyl"}, "about": "Each species is calculated as one molecule in vacuum, in its lowest form found. Molecules are chosen to fill series, and some have never been made.", "series": ["The ions of MMe4, in the gas", "The ions of ZrX4, in the gas", "The ions of ZrCp₄₋ₙMeₙ, in the gas", "The ions of ZrMeₙ, in the gas", "The ions of ZrMe₄₋ₙFₙ, in the gas", "The ions of ZrMe₄₋ₙClₙ, in the gas"], "method": {"structure": "The lowest form found of the neutral, a singlet, from starts that the learned potential OrbMol-v2 proposed. It was relaxed in ωB97X-D3(BJ), in PySCF.", "cross_section": "The binary-encounter-Bethe (BEB) model of Kim and Rudd (Phys. Rev. A 50, 3954), a formula with no fitted constant, on the binding and kinetic energies of Hartree–Fock orbitals from PySCF 2.15.1. Those are in def2-TZVP. The level with the largest share (98%) of the orbital that ωB97X-D3(BJ)'s ion lacks is moved to ωB97M-V's vertical ionisation energy, as is any that lies above that, and the others keep Hartree–Fock's energies, which are often too deep. The rates depend strongly on those levels, so they're rougher than the peak. It's the total over all the ions that a collision gives, but leaves out excitation followed by autoionisation. Orbitals of like energies are listed together. Atoms beyond Ne have that basis uncontracted, and SBKJC core potentials, after Huo and Kim (Chem. Phys. Lett. 319, 576). Ionisation from those cores is left out.", "on_G₀W₀'s_levels": "The same sum, on ωB97X-D3(BJ)'s orbitals in that basis, with their binding energies from PySCF's G₀W₀ (density-fitted, by analytic continuation), and with no level moved. Each estimates a band of the photoelectron spectrum, without spin–orbit coupling, though beyond about 20 eV a real band often breaks up into satellites. Levels that DFT puts deeper than 40 eV only keep DFT's energies, and are marked so. A level's make-up is Löwdin's, in the free atoms' orbitals.", "dipole_and_polarisability": "ωB97M-V without its VV10 term, in PySCF, with all electrons in x2c-TZVPPall and diffuse functions. The polarisability is the electronic part alone, from the dipole in small static fields."}, "checks_against_measurements": ["On 1 measured peak cross section of a transition metal's compound, BEB on Hartree–Fock's levels is off by 0.30 Å² (2.0%), but that is too few to judge. BEB on G₀W₀'s levels is off by 9.7%.", "The rates, and the cross sections away from the peak, aren't checked.", "On 23 measured first photoelectron bands of transition metals' compounds (mostly closed shells), G₀W₀ is off by a mean of 0.25 eV (2.6%) and at most 0.7 eV, which passes the limit of 5% that was set beforehand. Their deeper levels aren't checked.", "On 16 measured polarisabilities (of hydrides, halides, three metallocenes and OsO4), ωB97M-V is off by a mean of 0.31 Å³ (3.6%), which passes the limit of 6% that was set beforehand, as do its trends. It had no case like this one, so this counts as unchecked."], "vertical_ionisation_energy_eV": {"ωB97M-V": 9.46, "PBE0-D3(BJ)": 9.07, "r²SCAN-D4": 8.83, "B2GP-PLYP-D3(BJ)": 9.28, "CCSD(T)": 9.47}, "Hartree–Fock_orbitals_[binding_eV,kinetic_eV,electrons]": [[10.5, 32.6, 6, "moved to the ionisation energy"], [10.9, 26.5, 2], [14.2, 25.7, 6], [14.7, 24.0, 10], [24.5, 32.9, 8], [41.1, 40.7, 6], [68.5, 27.8, 2], [304.3, 435.9, 8]], "BEB_cross_section_Å²": {"10 eV": 0.238, "12 eV": 1.29, "15 eV": 3.12, "20 eV": 7.43, "30 eV": 12.9, "50 eV": 17.0, "70 eV": 17.7, "100 eV": 17.0, "200 eV": 13.2, "500 eV": 7.61, "1000 eV": 4.59}, "its_peak": {"eV": 70, "Å²": 17.7}, "BEB_rate_coefficient_for_Maxwellian_electrons_m³_per_s": {"kT = 2 eV": {"value": 6.2e-16, "with_the_methods'_highest_and_lowest_ionisation_energies": [6.1e-16, 8.8e-16]}, "kT = 3 eV": {"value": 4.5e-15, "with_the_methods'_highest_and_lowest_ionisation_energies": [4.5e-15, 5.7e-15]}, "kT = 5 eV": {"value": 2.7e-14, "with_the_methods'_highest_and_lowest_ionisation_energies": [2.7e-14, 3.1e-14]}, "kT = 10 eV": {"value": 1.3e-13, "with_the_methods'_highest_and_lowest_ionisation_energies": [1.3e-13, 1.4e-13]}}, "on_G₀W₀'s_levels": {"G₀W₀_levels_[binding_eV,kinetic_eV,electrons,make-up]": [[9.6, 33.8, 6, "66% C 2p, 23% Zr 4d"], [10.1, 26.8, 2, "76% C 2p"], [13.3, 26.4, 6, "58% C 2p, 39% H 1s"], [13.8, 24.5, 10, "57% C 2p, 37% H 1s"], [21.3, 33.7, 8, "51% C 2s, 41% H 1s"], [36.3, 40.6, 6, "97% Zr 4p"], [60.3, 27.9, 2, "95% Zr 4s", "DFT's"], [278.5, 435.5, 8, "99% C 1s", "DFT's"]], "BEB_cross_section_Å²": {"10 eV": 0.179, "12 eV": 1.33, "15 eV": 3.7, "20 eV": 8.3, "30 eV": 14.3, "50 eV": 18.6, "70 eV": 19.2, "100 eV": 18.4, "200 eV": 14.2, "500 eV": 8.16, "1000 eV": 4.91}, "its_peak": {"eV": 68, "Å²": 19.2}, "BEB_rate_coefficient_for_Maxwellian_electrons_m³_per_s": {"kT = 2 eV": 6.6e-16, "kT = 3 eV": 5e-15, "kT = 5 eV": 3e-14, "kT = 10 eV": 1.5e-13}, "agreement": "Its first level, at 9.57 eV, is 1% above ωB97M-V's vertical ionisation energy without its spin–orbit shift. Its peak is 9% above that on Hartree–Fock's levels, and its rate at kT = 3 eV is 10% above theirs."}, "in_ωB97M-V": {"dipole_moment_D": 0.0, "mean_polarisability_Å³": 15.1}, "atoms_in_ωB97X-D3(BJ)_Å": "Zr 0.000 0.000 0.000; C -0.045 -1.087 1.930; H -1.042 -1.526 2.123; H 0.691 -1.913 1.941; H 0.194 -0.416 2.776; C 1.460 -0.967 -1.357; H 2.281 -0.275 -1.622; H 0.981 -1.293 -2.299; H 1.915 -1.860 -0.888; C -2.013 -0.050 -0.924; H -2.743 -0.567 -0.272; H -2.395 0.972 -1.108; H -1.999 -0.581 -1.894; C 0.600 2.104 0.351; H -0.197 2.806 0.041; H 0.811 2.290 1.420; H 1.512 2.361 -0.220", "run_times": ["ωB97X-D3(BJ) relaxations of a neutral species, with its vibrations, and its single points in four functionals and with spin–orbit coupling, and its ions at that structure, its Hartree–Fock orbitals and its dipole in small fields, in PySCF (17 atoms): 704 s on 8 vCPUs (AMD EPYC).", "ωB97X-D3(BJ) single points of a neutral and its cation, with the neutral's Hartree–Fock orbitals and G0W0 levels, in PySCF (17 atoms): 134 s on 4 vCPUs (Intel Xeon)."]}